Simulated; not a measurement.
{"formula": "BiTaF8", "space_group": "P2_1/m", "property": "orbital make-up of the electronic states", "method": {"name": "r²SCAN+rVV10, with Löwdin's projections of the states", "program": "our DFT code", "known_error": "In our tests on 61 crystals, our DFT code and VASP agreed within 0.05 eV on a centre and 1 point on a share nine times in ten, but another choice of orbitals often changes a share by 10 to 60% of itself, and typically moves a centre by 0.1 eV, or by 0.3 for an early metal's d and 0.7 for a metal's p."}, "notes": ["Our DFT code projects the states on free atoms' orbitals, made orthogonal by Löwdin's method, and our own script averages over energy, so counts and shares are approximate.", "A shell's centre is the mean energy of the middle 80% of its filled states, over all its element's atoms, and its marks are the means around their 10% and 90% points. Its count includes its share of the bonds, so a formally empty shell has one too.", "What a shell has below the lowest energy that is counted, as in the 2s bands of N, O and F, is left out, so its count can be short.", "Energies are from the valence-band top, and states are counted down to −12 eV, or −17 for Bi 6s. A shell may have gaps between its marks, so its centre is a mean and needn't be a level. Weight in a distant band can pull a mark far out, and the centre too.", "The shares of the highest filled and the lowest empty state are means over any states that are degenerate with them. Those within 0.3 eV can differ, since a flatter band nearby can outweigh that state.", "The rest of the states lies in shells that aren't named, such as most elements' outer s, or in no orbital, as between the atoms. Most metals' empty p shells aren't projected on, so their neighbours' counts and shares take in part of that weight.", "These states are calculated without spin–orbit coupling, which would split Bi 6p and Ta 5d.", "The remaining notes are on the crystal's structure and ground state.", "Without spin–orbit coupling, the gap in r²SCAN+rVV10 of a compound of Pb, Bi or Po can be far wider than the real one, as it is in PbTe and Bi₂Te₃.", "With spin–orbit coupling a gap in r²SCAN+rVV10 is usually too narrow, so it needn't be nearer the real one than the gap without."], "values": {"filled_shells": {"Bi 6s": {"electrons_per_atom": 1.9, "centre_eV": -6.73, "lower_mark_eV": -9.0, "upper_mark_eV": -0.3}, "Bi 6p": {"electrons_per_atom": 0.9, "centre_eV": -3.74, "lower_mark_eV": -5.5, "upper_mark_eV": -1.5}, "Ta 5d": {"electrons_per_atom": 2.0, "centre_eV": -4.54, "lower_mark_eV": -5.4, "upper_mark_eV": -3.7}, "F 2p": {"electrons_per_atom": 5.5, "centre_eV": -2.84, "lower_mark_eV": -4.8, "upper_mark_eV": -1.3}}, "shares_within_0.3_eV_of_the_valence_band_top_percent": {"F 2p": 70, "Bi 6s": 23, "Bi 6p": 4, "Ta 5d": 1, "the rest": 2}, "shares_within_0.3_eV_of_the_conduction_band_bottom_percent": {"Ta 5d": 71, "F 2p": 21, "Bi 6p": 4, "the rest": 4}, "shares_of_the_highest_filled_state_percent": {"F 2p": 69, "Bi 6s": 24, "Bi 6p": 4, "Ta 5d": 1, "the rest": 2}, "shares_of_the_lowest_empty_state_percent": {"Ta 5d": 65, "F 2p": 17, "Bi 6p": 14, "the rest": 5}}, "structure": {"cell": {"a": 6.305, "b": 6.737, "c": 7.089, "beta": 104.58}, "sites": [["Bi", "2e", 0.0712, 0.25, 0.4247], ["Ta", "2e", 0.6896, 0.25, 0.8152], ["F", "2e", 0.4525, 0.25, 0.9244], ["F", "2e", 0.5016, 0.25, 0.5605], ["F", "2e", 0.8842, 0.25, 0.0727], ["F", "2e", 0.9575, 0.25, 0.7157], ["F", "4f", 0.196, 0.5338, 0.6097], ["F", "4f", 0.2777, 0.029, 0.2019]], "relaxed_in": "r²SCAN+rVV10", "starting_structure": "a guess, made by putting other elements into another crystal's structure, and relaxing or resizing it with learned potentials"}, "ground_state": {"method": "r²SCAN+rVV10", "program": "our DFT code", "energy_above_hull_meV_per_atom": 10, "magnetic_order": "none"}, "run_times": {"this_property": ["Our DFT code, r²SCAN+rVV10 single point with density of states (20 atoms, 4×4×4 k-mesh, 648-point k-mesh for the density of states): 35 s on 16 vCPUs (AMD EPYC)."]}}